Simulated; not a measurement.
{"material": "amorphous SiO₂/largely crystalline HfO₂ with an oxide layer of 75% Ge and 25% Sc", "family": "dipole layers between amorphous silica and largely crystalline hafnia", "design": {"dopant": "Ge", "codopant": "Sc", "share": 25}, "added_cations_1e14_per_cm2": {"Ge": 5.44, "Sc": 1.81}, "method": "Learned potentials made this structure. NEP89 quenched the two films, and PET-MAD relaxed them, and then, with every mass set to 25 u, melted the middle of the stack at 5000 K, held it at 3200 K for 4.5 ps, cooled it to 1400 K in 9 ps and then to 100 K, and relaxed it. r²SCAN at 500 eV (PAW, Γ point, dipole correction) then relaxed it for up to 12 steps, towards 0.12 eV/Å. Atoms tagged 0 stayed where the potentials put them, and those tagged 2 moved as one body. The undoped stacks' and crystalline oxides' values were calculated beforehand in the DFT code, with the same PAW files. A threshold shift is the vacuum step of a blank, which is the same stack with a layer of HfO₂, less this stack's.", "check_against_measurements": "This method missed its check: for six elements, differences between mean shifts were 0.32 V off, where 0.25 was allowed and predicting no change gives 0.44. That supports a large change's direction, and not its size. The other quantities are unchecked. No measured shift was compared for Ge. Measured with Sc alone, in other stacks: −0.05 V for a whole film of its oxide, with fixed charge taken out (Adachi et al., ECS Transactions 11(4), 157, 2007).", "limits": "There is no silicon channel, gate metal or fixed charge, and the layer was put at the interface by hand. The potentials have no explicit long-range electrostatics. PET-MAD's energies favour large dipoles more than r²SCAN's do, so it probably exaggerates differences between layers. The slab's free faces can set its gap. The melt's height is fixed by an assumed volume for each oxide, which the added thickness mostly repeats.", "note": "This is one small glass. Its step scatters from glass to glass by 0.6 to 1.2 V, depending on the layer, so only the mean of many is a prediction. A state's shares are as the DFT code divides it among the atoms, and another division would give other shares.", "zero_of_the_shifts": "The blank only adds HfO₂ to HfO₂, which should shift nothing, yet its vacuum step lies 0.26 ± 0.05 V from that of the stack with no layer, for an unknown cause. So the zero of these shifts is unsure by about that much, and those from the blank were mostly more negative than the measured ones. This layer's mean shift is negative from the blank and positive from the stack with no layer, so the calculation doesn't show which way it moves a threshold.", "threshold_shift_of_all_cells_V": {"mean": -0.176, "standard_error": 0.079, "cells": 125, "mean_from_the_stack_with_no_layer": 0.093}, "r2SCAN": {"vacuum_step_hafnia_less_silica_eV": -2.042, "slab_gap_eV": 3.803, "highest_filled_state_shares": {"O": 0.94, "Si": 0.0, "Hf": 0.06, "Ge": 0.0, "Sc": 0.0}, "lowest_empty_state_shares": {"O": 0.42, "Si": 0.0, "Hf": 0.56, "Ge": 0.02, "Sc": 0.0}, "threshold_shift_V": 0.517, "largest_force_left_eV_per_angstrom": 0.106, "dopants": {"Ge": {"effective_coordination_number": 4.08, "oxygen_bond_angstrom": 1.771, "share_of_its_oxygens_on_Si": 0.19, "share_of_its_oxygens_on_Hf": 0.52}, "Sc": {"effective_coordination_number": 4.08, "oxygen_bond_angstrom": 2.015, "share_of_its_oxygens_on_Si": 0.22, "share_of_its_oxygens_on_Hf": 0.44}}, "Si_O_Si_bridges": 46, "oxygens_on_one_Si": 4, "O_O_bonds": 0}, "structure_from_the_learned_potentials": {"cell_angstrom": [10.5, 10.5, 29.0], "elements": "O Si Si O O O Si O O O O Si O Si Si O Si Si O O O Si Si O O O O O O O O O Si O O O Si Si O O O Si O O O O Si O Si O Si O O O O Si O O Si Si O O Si Si O O Si O Si O O O Hf O O Hf O O Hf O O O Hf Hf Hf O O Hf O O Hf O O Hf O O O Hf O O O O O O Hf Hf O O O O O O O O O O O Hf Hf O O O O O O Hf Hf O O Hf O O Hf Hf Hf O O O O Hf O Hf Hf Hf O Ge Ge Ge O O O O O Ge Ge Sc O O O O O Ge Sc O O O O", "tags": "11011110011110101111101110110111100101000000001100000110011111001001000012212211222112212211122211111112211121121222122111212212221122222111122111111111111111111111111", "positions_angstrom": [[1.508, 2.528, 9.547], [1.711, 7.941, 9.289], [0.545, 3.571, 8.791], [0.601, 2.497, 12.069], [0.059, 4.667, 9.898], [8.358, 3.136, 11.873], [4.706, 2.399, 11.488], [4.433, 6.752, 5.204], [5.133, 9.379, 5.7], [8.524, 9.604, 10.474], [4.85, 5.499, 9.434], [10.088, 6.12, 10.403], [8.928, 0.573, 12.626], [8.955, 9.348, 6.841], [5.404, 10.072, 11.951], [5.259, 4.156, 5.26], [9.708, 7.036, 13.201], [8.336, 9.675, 12.087], [1.447, 9.01, 12.468], [5.042, 2.013, 9.927], [7.198, 5.486, 12.493], [8.358, 6.497, 8.094], [2.64, 9.6, 11.567], [5.685, 3.533, 12.056], [3.196, 2.979, 11.563], [4.256, 7.725, 7.642], [8.718, 6.498, 9.655], [9.915, 5.999, 12.006], [6.817, 6.023, 8.018], [5.079, 1.098, 12.39], [9.123, 8.438, 12.762], [6.786, 9.506, 12.557], [5.86, 0.743, 9.313], [9.848, 2.943, 7.817], [9.446, 10.3, 8.055], [4.055, 9.245, 12.288], [4.066, 5.213, 5.638], [1.865, 2.167, 11.097], [5.896, 3.523, 7.67], [5.955, 1.586, 5.745], [10.474, 4.151, 5.528], [6.244, 3.152, 6.125], [1.408, 8.662, 7.878], [2.59, 8.597, 5.637], [10.284, 9.016, 5.915], [8.441, 7.936, 7.415], [7.113, 4.112, 11.59], [9.678, 1.432, 10.372], [6.064, 0.06, 6.359], [7.864, 3.404, 5.938], [1.165, 8.214, 6.345], [2.559, 4.74, 5.191], [1.379, 4.453, 7.694], [7.422, 1.117, 9.179], [2.346, 0.641, 11.258], [1.242, 4.994, 6.142], [0.971, 6.608, 6.174], [2.474, 6.53, 9.147], [9.512, 1.99, 12.013], [8.836, 0.378, 9.479], [5.591, 10.021, 10.335], [7.066, 4.28, 9.976], [9.262, 3.897, 6.602], [3.867, 6.323, 8.431], [2.646, 8.919, 10.12], [5.434, 0.229, 7.858], [4.122, 8.143, 6.043], [0.439, 7.469, 10.142], [6.134, 4.733, 8.732], [9.126, 5.378, 7.244], [7.634, 10.082, 6.202], [3.843, 5.244, 7.237], [0.089, 2.027, 18.377], [5.583, 7.63, 21.993], [5.582, 10.354, 21.799], [1.827, 4.507, 19.772], [9.082, 7.63, 21.991], [7.334, 5.144, 23.754], [9.811, 9.632, 16.726], [0.284, 1.815, 16.27], [9.085, 10.353, 21.8], [0.332, 2.703, 23.804], [9.082, 3.851, 23.381], [8.998, 4.95, 19.612], [7.338, 1.996, 18.487], [3.832, 5.144, 23.754], [9.08, 2.379, 21.991], [2.144, 0.528, 15.87], [3.832, 7.952, 23.806], [7.332, 2.702, 23.809], [8.911, 9.763, 19.838], [0.382, 0.966, 20.138], [0.594, 7.17, 14.088], [9.084, 9.1, 23.383], [0.333, 7.952, 23.806], [0.333, 10.395, 23.756], [7.559, 3.568, 19.867], [0.471, 7.367, 18.602], [3.804, 4.087, 19.905], [8.899, 3.097, 17.656], [7.366, 6.082, 20.163], [3.674, 8.919, 19.6], [0.593, 8.837, 19.972], [0.331, 5.145, 23.754], [2.083, 3.85, 23.381], [3.89, 2.538, 18.192], [1.913, 2.879, 18.489], [5.112, 6.092, 18.503], [7.332, 10.393, 23.756], [3.77, 1.072, 19.976], [5.363, 9.638, 15.225], [9.084, 5.104, 21.797], [2.211, 6.038, 18.427], [2.083, 10.353, 21.799], [5.583, 5.104, 21.798], [5.583, 2.379, 21.994], [7.433, 0.909, 20.194], [5.583, 3.851, 23.381], [7.332, 6.515, 22.28], [3.751, 7.08, 16.253], [8.083, 9.574, 15.917], [7.201, 8.836, 20.046], [2.083, 2.378, 21.991], [0.547, 7.83, 16.62], [3.833, 2.703, 23.807], [3.832, 1.264, 22.282], [5.819, 4.731, 19.736], [7.333, 7.952, 23.808], [2.082, 5.104, 21.798], [2.083, 9.1, 23.382], [0.309, 6.079, 20.206], [1.244, 0.005, 17.776], [0.332, 6.514, 22.28], [5.583, 9.1, 23.383], [0.331, 1.264, 22.281], [2.082, 7.63, 21.99], [3.832, 10.394, 23.757], [3.667, 1.134, 16.874], [6.014, 8.57, 17.387], [2.125, 10.196, 19.688], [9.264, 8.452, 18.304], [7.332, 1.264, 22.282], [3.832, 6.515, 22.28], [5.503, 9.735, 19.687], [10.49, 3.57, 19.8], [0.666, 2.796, 14.729], [1.349, 8.783, 14.19], [3.754, 5.795, 17.449], [6.043, 6.908, 14.75], [2.11, 1.914, 14.416], [9.738, 5.81, 17.868], [7.296, 4.294, 15.202], [7.098, 1.461, 16.305], [5.226, 7.983, 15.903], [7.147, 5.696, 14.237], [10.309, 6.051, 15.916], [0.297, 9.963, 14.961], [3.656, 4.162, 16.936], [2.766, 9.313, 15.008], [8.816, 6.414, 14.445], [5.757, 3.219, 18.307], [6.508, 10.208, 16.478], [8.382, 2.749, 15.618], [9.048, 0.52, 18.182], [9.598, 2.527, 13.972], [0.629, 4.437, 15.287], [5.949, 0.423, 18.131]]}, "structure_after_r2SCAN": {"cell_angstrom": [10.5, 10.5, 29.0], "elements": "O Si Si O O O Si O O O O Si O Si Si O Si Si O O O Si Si O O O O O O O O O Si O O O Si Si O O O Si O O O O Si O Si O Si O O O O Si O O Si Si O O Si Si O O Si O Si O O O Hf O O Hf O O Hf O O O Hf Hf Hf O O Hf O O Hf O O Hf O O O Hf O O O O O O Hf Hf O O O O O O O O O O O Hf Hf O O O O O O Hf Hf O O Hf O O Hf Hf Hf O O O O Hf O Hf Hf Hf O Ge Ge Ge O O O O O Ge Ge Sc O O O O O Ge Sc O O O O", "tags": "11011110011110101111101110110111100101000000001100000110011111001001000012212211222112212211122211111112211121121222122111212212221122222111122111111111111111111111111", "positions_angstrom": [[1.498, 2.524, 9.557], [1.702, 7.923, 9.282], [0.545, 3.571, 8.791], [0.568, 2.466, 12.081], [0.049, 4.654, 9.893], [8.314, 3.029, 11.902], [4.677, 2.375, 11.483], [4.433, 6.752, 5.204], [5.133, 9.379, 5.7], [8.526, 9.551, 10.469], [4.853, 5.5, 9.434], [10.072, 6.103, 10.391], [8.96, 0.481, 12.627], [8.955, 9.348, 6.841], [5.387, 10.051, 11.947], [5.259, 4.156, 5.26], [9.679, 6.944, 13.197], [8.328, 9.602, 12.083], [1.431, 8.964, 12.476], [5.005, 1.993, 9.921], [7.217, 5.393, 12.516], [8.358, 6.497, 8.094], [2.611, 9.576, 11.57], [5.653, 3.516, 12.034], [3.165, 2.941, 11.586], [4.256, 7.725, 7.642], [8.698, 6.49, 9.66], [9.897, 5.935, 11.987], [6.817, 6.023, 8.018], [5.066, 1.08, 12.386], [9.074, 8.343, 12.774], [6.772, 9.489, 12.548], [5.842, 0.731, 9.318], [9.848, 2.943, 7.817], [9.446, 10.3, 8.055], [4.03, 9.24, 12.288], [4.066, 5.213, 5.638], [1.833, 2.143, 11.105], [5.896, 3.523, 7.67], [5.955, 1.586, 5.745], [10.474, 4.151, 5.528], [6.244, 3.152, 6.125], [1.408, 8.662, 7.878], [2.59, 8.597, 5.637], [10.284, 9.016, 5.915], [8.441, 7.936, 7.415], [7.104, 4.044, 11.582], [9.677, 1.379, 10.376], [6.064, 0.06, 6.359], [7.864, 3.404, 5.938], [1.165, 8.214, 6.345], [2.559, 4.74, 5.191], [1.379, 4.453, 7.694], [7.411, 1.09, 9.215], [2.282, 0.608, 11.254], [1.242, 4.994, 6.142], [0.971, 6.608, 6.174], [2.472, 6.518, 9.143], [9.498, 1.909, 12.005], [8.824, 0.337, 9.483], [5.57, 10.007, 10.334], [7.069, 4.252, 9.974], [9.262, 3.897, 6.602], [3.867, 6.323, 8.431], [2.626, 8.902, 10.123], [5.434, 0.229, 7.858], [4.122, 8.143, 6.043], [0.427, 7.447, 10.129], [6.134, 4.733, 8.732], [9.126, 5.378, 7.244], [7.634, 10.082, 6.202], [3.843, 5.244, 7.237], [0.203, 1.738, 18.398], [5.689, 7.278, 22.003], [5.688, 10.001, 21.809], [1.946, 4.182, 19.788], [9.188, 7.277, 22.001], [7.44, 4.792, 23.764], [9.875, 9.345, 16.766], [0.428, 1.634, 16.303], [9.191, 10.001, 21.81], [0.438, 2.351, 23.814], [9.188, 3.499, 23.391], [9.104, 4.607, 19.592], [7.447, 1.717, 18.522], [3.938, 4.792, 23.764], [9.187, 2.027, 22.001], [2.209, 0.328, 15.86], [3.938, 7.6, 23.816], [7.438, 2.35, 23.82], [8.969, 9.458, 19.848], [0.484, 0.648, 20.154], [0.585, 7.04, 14.057], [9.19, 8.748, 23.393], [0.439, 7.6, 23.816], [0.439, 10.042, 23.767], [7.649, 3.243, 19.92], [0.568, 7.039, 18.608], [3.926, 3.782, 19.921], [8.991, 2.854, 17.707], [7.488, 5.758, 20.165], [3.737, 8.588, 19.581], [0.727, 8.513, 19.961], [0.438, 4.792, 23.764], [2.189, 3.498, 23.391], [4.028, 2.234, 18.187], [2.053, 2.539, 18.553], [5.198, 5.813, 18.524], [7.438, 10.041, 23.766], [3.902, 0.721, 19.979], [5.404, 9.426, 15.249], [9.19, 4.752, 21.807], [2.31, 5.721, 18.455], [2.189, 10.0, 21.809], [5.689, 4.752, 21.808], [5.689, 2.027, 22.004], [7.546, 0.595, 20.206], [5.689, 3.498, 23.391], [7.438, 6.163, 22.291], [3.775, 6.819, 16.294], [8.12, 9.279, 16.01], [7.262, 8.546, 20.038], [2.189, 2.026, 22.002], [0.62, 7.556, 16.637], [3.939, 2.351, 23.817], [3.938, 0.912, 22.292], [5.923, 4.437, 19.736], [7.439, 7.6, 23.818], [2.188, 4.752, 21.808], [2.189, 8.748, 23.392], [0.4, 5.753, 20.209], [1.327, -0.246, 17.765], [0.438, 6.162, 22.29], [5.69, 8.748, 23.393], [0.437, 0.912, 22.291], [2.188, 7.278, 22.0], [3.938, 10.042, 23.768], [3.765, 0.888, 16.83], [5.968, 8.381, 17.447], [2.208, 9.884, 19.686], [9.362, 8.153, 18.344], [7.438, 0.912, 22.293], [3.938, 6.163, 22.29], [5.552, 9.421, 19.638], [10.603, 3.253, 19.819], [0.713, 2.607, 14.748], [1.384, 8.618, 14.172], [3.842, 5.514, 17.468], [6.036, 6.726, 14.792], [2.129, 1.692, 14.374], [9.826, 5.519, 17.854], [7.36, 4.169, 15.252], [7.196, 1.219, 16.311], [5.21, 7.786, 15.948], [7.161, 5.548, 14.26], [10.335, 5.845, 15.883], [0.338, 9.755, 15.016], [3.742, 3.873, 16.966], [2.809, 9.076, 15.018], [8.821, 6.287, 14.446], [5.882, 2.967, 18.288], [6.558, 9.988, 16.494], [8.411, 2.587, 15.658], [9.147, 0.248, 18.198], [9.614, 2.387, 14.039], [0.71, 4.252, 15.293], [6.01, 0.216, 18.149]]}, "run_times": ["melt and quench of 2 cells with the learned potential PET-MAD, 64 runs (167 atoms): 2,068 to 11,118 s each on 4 vCPUs (AMD EPYC, Intel Xeon).", "r²SCAN relaxation, 128 runs (167 atoms): 99 to 1,210 s each on 16 vCPUs (AMD EPYC, Intel Xeon).", "HSE06 single point, 4 runs (167 atoms): 429 to 736 s each on 16 vCPUs (AMD EPYC)."]}